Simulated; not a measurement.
{"formula": "Nb2O5", "space_group": "C2/m", "property": "point defect", "of": {"defect": "Cr on Nb's site"}, "method": {"name": "r²SCAN supercell at one k-point, searched from several starting structures in PBEsol, relaxed in VASP, given its energies by single points in our DFT code, corrected for its size, and set against HSE06's band edges, with VASP's changes of energy in a larger supercell of 140 atoms", "program": "VASP 6.6.1 for the supercells' structures, with our DFT code for their energies, our DFT code for the band edges and the permittivity, and pydefect 0.10.1 for the correction", "known_error": "Twenty-nine levels of Ti to Cu, nearly all in tetrahedral semiconductors, were 0.2 eV from measured ones on average, but both in gaps of over 3.5 eV were 0.8 too high; formation energies were 0.5 eV off for Schottky and Frenkel pairs, nearly all in halides, and a like calculation of neutral oxygen vacancies was 0.8 eV off; those tests had no larger supercell. All those tests but the oxygen vacancies' had VASP's energies for the supercells, and not our DFT code's. The cells weren't relaxed again in our DFT code, which would usually change the energies only slightly. A capture's relaxation and emission peak are more sensitive to that."}, "notes": ["Charges from +1 to −3 were calculated, in a supercell of 63 atoms whose images lie 9.5 Å apart. There, at one mean-value k-point, away from Γ, VASP relaxed 33 defect structures with PBEsol, and then, with r²SCAN, the best at each charge that the defect held. A relaxation stops, often at its first step in the second functional, once it is predicted to gain under 4 meV more in the first or 8 meV in the second, and that gain is counted. One that runs out of steps may have up to 50 meV left. The size correction (after Kumagai and Oba) uses a static permittivity of 12 to 27 by axis.", "Where Cr has a partly filled d or f shell, its levels are less sure, since r²SCAN misplaces such a shell.", "Only the nearest neighbours are listed, so longer bonds may be left out. In such a compound of Nb, HSE06's gap may be too wide as well as too narrow, and the levels' depths err with it. The edges' error also passes into the formation energies of charged states, and of those with a shallow or localised carrier.", "The remaining notes are on the crystal's structure and ground state.", "The gap in r²SCAN is typically 20 to 30% too narrow, by our tests."], "caution": "Some of these results are doubtful; see the notes after them.", "values": {"host_band_gap_eV": 3.72, "stable_charges": [1, 0, -1, -2], "transition_levels": [{"charges": "+1/0", "above_valence_band_eV": 1.14, "below_conduction_band_eV": 2.58}, {"charges": "0/-1", "above_valence_band_eV": 2.29, "below_conduction_band_eV": 1.43}, {"charges": "-1/-2", "above_valence_band_eV": 2.61, "below_conduction_band_eV": 1.11}], "formation_energy_with_fermi_level_at_valence_band_top_eV": {"+1": 0.47, "0": 1.61, "-1": 3.9, "-2": 6.51}, "formation_energy_with_fermi_level_in_mid_gap_eV": 1.61, "growth_for_these_energies": {"favours_the_defect": "most", "chemical_potentials_from_elements_at_0_K_eV": {"Cr": -4.57, "Nb": -7.33}, "in_equilibrium_with": ["O₂ gas at 1000 K and 1 bar", "solid CrNbO₄ from Alexandria"]}, "unpaired_electrons": {"+1": 0, "0": 1, "-1": 2, "-2": 3}, "capture_of_a_carrier": {"charge_before": -1, "captures": "hole", "zero_phonon_line_eV": 2.29, "relaxation_energy_eV": 0.79, "mean_phonon_energy_meV": 83, "huang_rhys_factor": null, "classical_barrier_to_nonradiative_capture_eV": null, "emission_peak_if_radiative_eV": 1.51, "emission_width_at_300_K_eV": 0.63}}, "structure": {"cell": {"a": 12.895, "b": 3.824, "c": 3.983, "beta": 90.7}, "sites": [["Nb", "4i", 0.1463, 0, 0.0664], ["O", "2a", 0, 0, 0], ["O", "4i", 0.1487, 0, 0.512], ["O", "4i", 0.3152, 0, 0.996]], "relaxed_in": "r²SCAN", "starting_structure": "a calculated one from the Materials Project"}, "ground_state": {"method": "r²SCAN", "program": "our DFT code", "energy_above_hull_meV_per_atom": 8, "magnetic_order": "none"}, "notes_on_the_results": {"notes": ["Aligned by the mean electrostatic potential, HSE06's valence-band top lies 0.70 eV below r²SCAN's, and its conduction-band bottom 0.34 eV above r²SCAN's, whose gap is 2.69 eV with the supercell's settings. Unless it is said below, a deep level stays put while those edges move, so its depth changes by that edge's shift.", "The formation energies and levels are from single points in our DFT code with r²SCAN, at the same k-point, on the structures that VASP relaxed: the perfect cell's and the defect's at charges of +1, 0, −1, −2 and −3. The elements' energies are our DFT code's too, as the chemical potentials are. The structures, the spins, the orbitals that decide which states count, the changes in the larger supercell and the relaxation that follows a capture are VASP's. So are r²SCAN's own gap and band edges above, and the energy by which the perfect crystal traps a carrier, which therefore compares only roughly with the energies here.", "With r²SCAN, VASP also relaxed the states that are stable or nearly so in a larger supercell, of 140 atoms whose images lie 12.9 Å apart, and corrected them likewise. That changed their energies by +0.10 eV at +1, +0.06 eV at 0, +0.06 eV at −1 and +0.13 eV at −2. The results include those changes, while the structures, the relaxation that follows a capture and any other state's energy are the first cell's. Counting from the valence-band top, the first cell alone gave (+1/0) at 1.17 eV; (0/−1) at 2.29 eV; (−1/−2) at 2.54 eV.", "At a charge of +1, it has 4 O at 1.60 to 1.87 Å, where Nb had 4 O at 1.77 to 1.99 Å. At a charge of 0, with one unpaired electron and 76% of the atoms' spin on one Cr, it has 5 O at 1.60 to 1.93 Å, where Nb had 4 O at 1.77 to 1.99 Å. At a charge of −1, with two unpaired electrons and 86% of the atoms' spin on one Cr, it has 5 O at 1.68 to 2.02 Å, where Nb had 5 O at 1.77 to 2.20 Å. At a charge of −2, with three unpaired electrons and 88% of the atoms' spin on one Cr, it has 6 O at 1.85 to 2.15 Å, where Nb had 6 O at 1.77 to 2.21 Å.", "At a charge of −1 the defect can capture a hole from the valence-band top, which frees 2.29 eV. The atoms then move, by 1.8 amu^½ Å in mass-weighted distance, and give 0.79 eV to phonons, so the emission peaks at 1.51 eV. Of that relaxation, 0.29 eV is the correction for the cell's size, mostly for the ions' polarisation beyond it. The motion and its forces are only those within the cell. By the forces that set off that motion, the phonons' mean energy is 83 meV. That makes the band 0.60 eV wide at half its height in the cold, and 0.63 eV at 300 K. The classical barrier to capture and the Huang–Rhys factor are too sensitive to the small forces that were left on the initial structure to be given. Any error in HSE06's gap passes into these energies. Stiff modes rule the phonons' mean energy, so a Huang–Rhys factor made from it would be a lower bound. This isn't the light of a transition within Cr's own d or f shells, which wasn't calculated. The hole is taken from its band's edge, though by this method it first traps itself in this crystal, by 0.53 eV, which would lower the zero-phonon line by as much. In our tests in GaN, this method's emission peaks were 0.15 to 0.9 eV too low.", "With the Fermi level at the valence-band top, the formation energy is 12.47 eV at a charge of −3. By these runs that charge is never stable, and in a larger cell the defect may not keep it.", "O₂ is taken as no richer than at 1000 K and 1 bar, and all else is at 0 K. With the Fermi level less than 0.47 eV below the conduction-band bottom its energy is below zero, so it would form until it had pushed the Fermi level back.", "The remaining notes are on the crystal's structure and ground state.", "The crystal lies 8 meV per atom above another structure of this formula, a measured one (COD 1528678) in space group C2/c."]}, "run_times": {"this_property": ["Our DFT code, r²SCAN single point, 7 runs: from 2 s (7 atoms, 100 k-points) to 84 s (63 atoms, 1 k-point, spin-polarised, charged cell) on 4 vCPUs, summing to 4.6 min.", "Our DFT code, HSE06 single point with band energies (7 atoms, 100 k-points, bands at 3 k-points): 19 s on 16 vCPUs (AMD EPYC).", "Our DFT code, r²SCAN single point with band energies (7 atoms, 192 k-points, bands at 4 k-points): 5 s on 4 vCPUs (Intel Xeon Platinum 8488C).", "Our DFT code, r²SCAN DFPT Γ-point phonons, permittivity and Born charges with their ground state (7 atoms, 100 k-points, further k-points of its own for the field's response): 43 s on 4 vCPUs (Intel Xeon 6975P-C).", "pydefect, finite-size charge corrections, 37 runs: 2 to 3 s each on 4 vCPUs (AMD EPYC), summing to 77 s.", "Its runs, timed or not, include those on the perfect crystal, and any on an element, but not those behind its hull of competing phases."]}}